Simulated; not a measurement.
{"formula": "NaLi3TiS4", "space_group": "P-43m", "property": "effective masses", "method": {"name": "r²SCAN without spin–orbit coupling or phonons, as the bare bands' conductivity masses, averaged over each edge's carriers at 300 K", "program": "The DFT code and BoltzTraP2 26.3.1", "known_error": "In our tests against HSE06 with spin–orbit coupling, r²SCAN's mean masses were 8% off for the electrons of 12 semiconductors and 13% off for the holes of nine, which were mostly too light."}, "notes": ["The distance to the next band is the least at one k-point, among the states within 0.1 eV of the edge.", "The remaining notes are on the crystal's structure and ground state.", "The gap in r²SCAN is typically 20 to 30% too narrow, by our tests."], "caution": "Some of these results are doubtful; see the notes after them.", "structure": {"cell": {"a": 5.906}, "sites": [["Na", "1a", 0, 0, 0], ["Li", "3c", 0, 0.5, 0.5], ["Ti", "1b", 0.5, 0.5, 0.5], ["S", "4e", 0.2801, 0.2801, 0.2801]], "relaxed_in": "r²SCAN", "starting_structure": "a calculated one, made by putting other elements into a structure from the Materials Project or the Crystallography Open Database and relaxing it with the learned potential PET-OMat"}, "values": {"electron_mass_mₑ": 2.7, "electron_density_of_states_mass_mₑ": 8.0, "effective_density_of_conduction_states_at_300_K_per_cm3": 5.6e+20, "conduction_bottom_at": "Γ", "distance_to_the_next_conduction_band_eV": 0.0, "hole_mass_mₑ": 1.9, "hole_density_of_states_mass_mₑ": 4.8, "effective_density_of_valence_states_at_300_K_per_cm3": 2.7e+20, "valence_top_at": "M", "distance_to_the_next_valence_band_eV": 0.0}, "ground_state": {"method": "r²SCAN", "program": "dft", "energy_above_hull_meV_per_atom": 23, "magnetic_order": "none"}, "notes_on_the_results": {"notes": ["Two bands meet at the conduction bottom, to within 5 meV.", "HSE06 puts the conduction bottom at X, so the electrons' masses may differ from these."]}, "run_times": {"this_property": ["r²SCAN single point with band energies, 3 runs (9 atoms, 54 k-points): from 4 s (bands at 19 k-points) to 7 s (bands at 106 k-points) on 4 vCPUs (AMD EPYC), summing to 17 s.", "r²SCAN single point with band energies, 3 runs (9 atoms, 54 k-points): from 6 s (bands at 242 k-points) to 12 s (bands at 320 k-points) on 16 vCPUs (AMD EPYC), summing to 29 s.", "BoltzTraP2, band interpolation and Boltzmann transport (9 atoms, 6 bands, 385 irreducible k-points): 10 s on 4 vCPUs (Intel Xeon).", "Together these used 9.5 vCPU-minutes."]}}